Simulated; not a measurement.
{"formula": "Pb(OH)Cl", "space_group": "C2/m", "property": "Bader charges", "method": {"name": "r²SCAN+rVV10, with Bader's analysis of the density", "program": "our DFT code", "known_error": "In our tests on over 100 crystals, our DFT code's and VASP's mean charges of an element differed by 0.01 e in the median, and by about 0.3 e at most, in perchlorates, where our DFT code's match a calculation with all the electrons."}, "notes": ["A Bader charge is not an oxidation state: in a salt it's usually smaller, and in an alloy it also counts how the atoms share the space.", "Our own script averages the atoms' charges, and gives any maximum of the density on a bond between two like atoms of a non-metal or metalloid to those atoms.", "The values leave out spin–orbit coupling.", "The remaining notes are on the crystal's structure and ground state.", "The gap in r²SCAN+rVV10 is typically 20 to 30% too narrow, by our tests.", "With spin–orbit coupling a gap in r²SCAN+rVV10 is usually too narrow, so it needn't be nearer the real one than the gap without."], "structure": {"cell": {"a": 10.811, "b": 3.996, "c": 7.202, "beta": 117.46}, "sites": [["Pb", "4i", 0.1716, 0, 0.2379], ["O", "4i", 0.2002, 0, 0.5875], ["H", "4i", 0.1177, 0, 0.6078], ["Cl", "4i", 0.4334, 0, 0.1928]], "relaxed_in": "r²SCAN+rVV10", "starting_structure": "a measured one from the Crystallography Open Database"}, "values": {"mean_charges_e": {"Pb": 1.4, "O": -1.23, "H": 0.58, "Cl": -0.74}, "mean_basin_volumes_Å3": {"Pb": 22.3, "O": 14.6, "H": 2.6, "Cl": 29.5}}, "ground_state": {"method": "r²SCAN+rVV10", "program": "our DFT code", "energy_above_hull_meV_per_atom": 0, "magnetic_order": "none"}, "run_times": {"this_property": ["Our DFT code, r²SCAN+rVV10 single point with Bader charges (8 atoms, 288 k-points): 15 s on 4 vCPUs (AMD EPYC)."]}}